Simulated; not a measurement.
{"material": "amorphous Al₁O₀.₃₃N₀.₇₈ on Ge", "family": "amorphous insulators on silicon, germanium and other cubic channels", "design": {"channel": "Ge", "host": "Al", "guest": null, "share": 0.1, "nitrogen": 0.7}, "what": "one periodic stack of amorphous Al₁O₀.₃₃N₀.₇₈ and Ge(001), with two interfaces", "formula": "Al82Ge88N72O31", "method": "A stack is periodic, with two abrupt interfaces on Ge(001), and has no native oxide, interlayer, hydrogen or fixed charge. The insulator has just enough extra anions to take the electrons of the faces' cut bonds. The insulator was melted and quenched between the faces by the learned potential PET-MAD, with every mass set to 25 u, under restraints that keep the channel whole, its back bonds free of anions, the anions apart and the film unpolarised. Then r²SCAN relaxed it for up to about eight steps at one k-point, with the channel's inner planes held, and lined up the two sides by the potentials at their atoms. The insulator's edges are medians over 6 cells of the glass alone, which PET-MAD quenched and r²SCAN relaxed. They are from PBE0 with 1/ε∞ of exact exchange, in one snapshot of PET-MAD's zero-point and 300 K vibrations. The channel's edges are HSE06's at r²SCAN's lattice, with the valence edge raised as spin–orbit coupling raises r²SCAN's. The code is our DFT code, but for the channel's lattice and spin–orbit shift and the glass's ε∞, which are VASP's.", "check_against_measurements": {"summary": "This method failed its check, against internal photoemission from one group on 12 channels and photoemission from seven groups on silicon. Between channels, a change in the insulator's conduction edge over the channel's valence edge was 0.68 eV off (root mean square), where 0.5 was allowed and predicting no change gives 0.70. A change of insulator was 0.69 eV off for electrons, against 0.64, and 0.87 for holes, against 0.92. Without silica, both were about twice as far off as predicting no change. Against internal photoemission, the conduction edges of insulators other than silica lay 0.5 eV too low on silicon, on average, and 0.5 eV too high on germanium. Barriers for holes were 0.7 eV too high on average, and Al₂O₃'s and HfO₂'s on silicon 0.9 to 2.3 eV too high. Nine of the alloy channels weren't compared, SiGe among them. The channel's gap, which the barrier for electrons subtracts, is unchecked, as are the density, the permittivity and the bonds.", "properties": {}}, "caveats": ["The potential feels no long-range field, and it sets where the ions near the interface end up, and so the interface's dipole. Melting eight pairs again in r²SCAN moved their mean barriers by up to 0.7 eV, and the standard errors leave that out.", "A stack has a gap if r²SCAN gives it over 0.3 eV at its one k-point. The others are averaged in, and the mean is unsound if they are the majority.", "By our own rule, a cell is partly crystallised if its cations' strongest Bragg peak is over half a perfect crystal's. Glassy ones have 0.15 to 0.4 of it, and some lie between.", "The hybrid's gaps of these glasses can miss those of real films by about 2 eV either way. Silica's is 9.9 eV against a measured 8.9 (Afanas'ev and Stesmans, 2000)."], "this_stack": {"electron_barrier_ev": null, "hole_barrier_ev": null, "r2scan_gap_at_one_k_point_ev": 0.157}, "mean_of_all_stacks": {"electron_barrier_ev": null, "hole_barrier_ev": null, "percent_with_a_gap": 10.0}, "partly_crystallised": false, "strongest_bragg_peak_of_the_cations": 0.188, "mean_atom_of_the_channel_faces": {"bonds_to_insulator_anions": 1.938, "bonds_to_insulator_cations": 0.375, "bonds_along_the_face": 0.0, "share_with_under_four_bonds": 0.0}, "largest_force_left_ev_angstrom": 0.077, "quench_ps": 13.8, "structure_from_learned_potential": {"lattice_angstrom": [[11.361, 0.0, 0.0], [0.0, 11.361, 0.0], [0.0, 0.0, 33.403]], "sites_fractional": [["Ge", 0.0421, 0.0398, 0.4312], ["Ge", 0.2397, 0.2432, 0.4332], ["Ge", 0.0148, 0.5649, 0.4309], ["Ge", 0.2464, 0.7425, 0.4345], ["Ge", 0.5593, 0.0282, 0.4234], ["Ge", 0.7614, 0.2504, 0.4249], ["Ge", 0.5159, 0.5342, 0.4322], ["Ge", 0.7355, 0.7423, 0.4207], ["Ge", 0.1226, 0.3906, 0.3916], ["Ge", 0.3815, 0.1259, 0.3886], ["Ge", 0.1447, 0.8859, 0.3882], ["Ge", 0.3728, 0.6317, 0.3859], ["Ge", 0.6292, 0.3866, 0.3874], ["Ge", 0.887, 0.127, 0.3837], ["Ge", 0.6288, 0.8776, 0.3777], ["Ge", 0.8808, 0.6392, 0.3794], ["Ge", 0.0092, 0.2592, 0.3429], ["Ge", 0.2602, 0.0065, 0.3418], ["Ge", 0.011, 0.7658, 0.3413], ["Ge", 0.2519, 0.5001, 0.3435], ["Ge", 0.5023, 0.2565, 0.3439], ["Ge", 0.7599, 0.0033, 0.3395], ["Ge", 0.4963, 0.7507, 0.3402], ["Ge", 0.7537, 0.5029, 0.3413], ["Ge", 0.125, 0.125, 0.2976], ["Ge", 0.375, 0.375, 0.2976], ["Ge", 0.125, 0.625, 0.2976], ["Ge", 0.375, 0.875, 0.2976], ["Ge", 0.625, 0.125, 0.2976], ["Ge", 0.875, 0.375, 0.2976], ["Ge", 0.625, 0.625, 0.2976], ["Ge", 0.875, 0.875, 0.2976], ["Ge", 0.0, 0.0, 0.2551], ["Ge", 0.25, 0.25, 0.2551], ["Ge", 0.0, 0.5, 0.2551], ["Ge", 0.25, 0.75, 0.2551], ["Ge", 0.5, 0.0, 0.2551], ["Ge", 0.75, 0.25, 0.2551], ["Ge", 0.5, 0.5, 0.2551], ["Ge", 0.75, 0.75, 0.2551], ["Ge", 0.125, 0.375, 0.2126], ["Ge", 0.375, 0.125, 0.2126], ["Ge", 0.125, 0.875, 0.2126], ["Ge", 0.375, 0.625, 0.2126], ["Ge", 0.625, 0.375, 0.2126], ["Ge", 0.875, 0.125, 0.2126], ["Ge", 0.625, 0.875, 0.2126], ["Ge", 0.875, 0.625, 0.2126], ["Ge", 0.0, 0.25, 0.1701], ["Ge", 0.25, 0.0, 0.1701], ["Ge", 0.0, 0.75, 0.1701], ["Ge", 0.25, 0.5, 0.1701], ["Ge", 0.5, 0.25, 0.1701], ["Ge", 0.75, 0.0, 0.1701], ["Ge", 0.5, 0.75, 0.1701], ["Ge", 0.75, 0.5, 0.1701], ["Ge", 0.125, 0.125, 0.1275], ["Ge", 0.375, 0.375, 0.1275], ["Ge", 0.125, 0.625, 0.1275], ["Ge", 0.375, 0.875, 0.1275], ["Ge", 0.625, 0.125, 0.1275], ["Ge", 0.875, 0.375, 0.1275], ["Ge", 0.625, 0.625, 0.1275], ["Ge", 0.875, 0.875, 0.1275], ["Ge", 0.9948, 0.9998, 0.0842], ["Ge", 0.2544, 0.2501, 0.0857], ["Ge", 0.0031, 0.498, 0.0829], ["Ge", 0.2545, 0.7466, 0.0837], ["Ge", 0.5015, 0.9972, 0.085], ["Ge", 0.7606, 0.2445, 0.0851], ["Ge", 0.4998, 0.495, 0.0834], ["Ge", 0.7595, 0.7443, 0.0854], ["Ge", 0.1276, 0.3644, 0.042], ["Ge", 0.3781, 0.1263, 0.0443], ["Ge", 0.1227, 0.8735, 0.0448], ["Ge", 0.3722, 0.6154, 0.039], ["Ge", 0.6369, 0.3678, 0.0441], ["Ge", 0.8788, 0.125, 0.0377], ["Ge", 0.6328, 0.869, 0.0461], ["Ge", 0.8842, 0.6283, 0.0389], ["Ge", 0.0334, 0.2286, 0.9931], ["Ge", 0.229, 0.0202, 0.0049], ["Ge", 0.0345, 0.7373, 0.9938], ["Ge", 0.2247, 0.5021, 0.9946], ["Ge", 0.5266, 0.2248, 0.0011], ["Ge", 0.7334, 0.0011, 0.9979], ["Ge", 0.5259, 0.7311, 0.0036], ["Ge", 0.7385, 0.5124, 0.0016], ["Al", 0.9647, 0.826, 0.7375], ["N", 0.9654, 0.1537, 0.5435], ["N", 0.8534, 0.4145, 0.8928], ["N", 0.2754, 0.4272, 0.7454], ["O", 0.0978, 0.0695, 0.6481], ["N", 0.5514, 0.4744, 0.5593], ["Al", 0.9466, 0.2919, 0.702], ["N", 0.5596, 0.715, 0.6097], ["O", 0.7108, 0.7655, 0.8993], ["N", 0.7341, 0.2966, 0.7616], ["Al", 0.8555, 0.4174, 0.7678], ["N", 0.7148, 0.6555, 0.6899], ["O", 0.9617, 0.4165, 0.7315], ["Al", 0.7576, 0.2538, 0.6277], ["Al", 0.6315, 0.4031, 0.7914], ["N", 0.5626, 0.1821, 0.53], ["Al", 0.4915, 0.5103, 0.8601], ["Al", 0.492, 0.861, 0.59], ["Al", 0.2095, 0.1225, 0.9202], ["Al", 0.194, 0.8607, 0.934], ["Al", 0.8344, 0.768, 0.662], ["N", 0.5076, 0.8031, 0.954], ["Al", 0.7293, 0.6618, 0.7504], ["Al", 0.1736, 0.5927, 0.9227], ["N", 0.1267, 0.656, 0.4572], ["Al", 0.1673, 0.2141, 0.6496], ["Al", 0.0591, 0.0921, 0.5891], ["O", 0.2587, 0.3288, 0.8273], ["Al", 0.2562, 0.2262, 0.5796], ["Al", 0.8717, 0.7798, 0.8277], ["Al", 0.4103, 0.2694, 0.8343], ["Al", 0.4333, 0.4563, 0.9352], ["N", 0.4729, 0.3575, 0.7925], ["O", 0.9973, 0.3685, 0.521], ["Al", 0.0335, 0.5368, 0.8337], ["N", 0.4179, 0.3577, 0.8832], ["Al", 0.6006, 0.7798, 0.6977], ["N", 0.4693, 0.8762, 0.8792], ["Al", 0.0313, 0.0795, 0.7797], ["O", 0.7029, 0.0154, 0.8775], ["N", 0.0712, 0.9537, 0.7455], ["Al", 0.6153, 0.5521, 0.5128], ["N", 0.1034, 0.2598, 0.6011], ["Al", 0.7118, 0.3446, 0.882], ["Al", 0.7091, 0.6922, 0.5856], ["Al", 0.399, 0.1984, 0.504], ["Al", 0.6175, 0.1273, 0.5797], ["N", 0.1526, 0.0564, 0.818], ["N", 0.8055, 0.9854, 0.9489], ["N", 0.8455, 0.776, 0.7703], ["Al", 0.047, 0.651, 0.5066], ["Al", 0.6509, 0.0833, 0.4951], ["O", 0.227, 0.7945, 0.5459], ["O", 0.937, 0.6339, 0.6635], ["N", 0.3465, 0.8998, 0.6159], ["Al", 0.6943, 0.0864, 0.925], ["Al", 0.6813, 0.2802, 0.7066], ["Al", 0.2152, 0.8953, 0.5858], ["N", 0.6908, 0.6914, 0.5307], ["N", 0.2886, 0.7106, 0.7604], ["Al", 0.2965, 0.0598, 0.7919], ["N", 0.9403, 0.8976, 0.8642], ["Al", 0.3613, 0.7346, 0.5235], ["N", 0.4777, 0.5201, 0.4848], ["N", 0.1969, 0.0519, 0.5648], ["O", 0.1073, 0.2681, 0.6948], ["Al", 0.3666, 0.6031, 0.674], ["Al", 0.071, 0.9645, 0.6865], ["N", 0.3167, 0.1811, 0.7493], ["O", 0.9044, 0.6365, 0.844], ["N", 0.9215, 0.569, 0.4782], ["Al", 0.1726, 0.0535, 0.507], ["Al", 0.3973, 0.0571, 0.6276], ["N", 0.0333, 0.824, 0.9473], ["N", 0.2053, 0.9735, 0.894], ["Al", 0.45, 0.9669, 0.9528], ["N", 0.5609, 0.957, 0.4732], ["O", 0.2119, 0.8818, 0.689], ["N", 0.3647, 0.573, 0.8324], ["Al", 0.8724, 0.4253, 0.4944], ["N", 0.339, 0.5986, 0.5581], ["Al", 0.0155, 0.3582, 0.902], ["O", 0.0266, 0.9699, 0.4823], ["O", 0.7079, 0.1335, 0.6742], ["Al", 0.7084, 0.8804, 0.7727], ["N", 0.1053, 0.7649, 0.6123], ["Al", 0.8012, 0.5149, 0.8381], ["N", 0.2736, 0.4705, 0.9415], ["Al", 0.9829, 0.2284, 0.4936], ["N", 0.7387, 0.5293, 0.7797], ["N", 0.9457, 0.7713, 0.5287], ["Al", 0.8034, 0.0172, 0.7021], ["Al", 0.2428, 0.3856, 0.8857], ["N", 0.3902, 0.1051, 0.9204], ["Al", 0.3684, 0.0048, 0.8765], ["O", 0.8393, 0.3415, 0.5897], ["N", 0.759, 0.9808, 0.5231], ["Al", 0.1951, 0.5873, 0.7363], ["N", 0.3576, 0.3106, 0.5468], ["Al", 0.979, 0.3032, 0.5683], ["N", 0.3022, 0.9174, 0.9726], ["Al", 0.1401, 0.2159, 0.8316], ["N", 0.8099, 0.3479, 0.6725], ["N", 0.7181, 0.0194, 0.749], ["Al", 0.6099, 0.5967, 0.6476], ["N", 0.1167, 0.61, 0.9756], ["Al", 0.1877, 0.6623, 0.5741], ["Al", 0.1129, 0.9261, 0.8511], ["N", 0.5969, 0.7741, 0.7541], ["N", 0.6457, 0.633, 0.9838], ["N", 0.5008, 0.5926, 0.9094], ["Al", 0.6011, 0.0198, 0.6596], ["O", 0.7473, 0.4593, 0.5235], ["O", 0.9588, 0.9655, 0.588], ["Al", 0.8284, 0.005, 0.8445], ["Al", 0.6311, 0.8739, 0.8718], ["N", 0.4771, 0.3279, 0.9646], ["Al", 0.205, 0.8485, 0.7434], ["Al", 0.0915, 0.6843, 0.6649], ["Al", 0.8523, 0.0514, 0.5603], ["Al", 0.4673, 0.58, 0.5911], ["N", 0.6472, 0.4496, 0.8473], ["N", 0.4836, 0.8407, 0.5361], ["N", 0.8921, 0.1028, 0.8093], ["Al", 0.5176, 0.315, 0.5609], ["N", 0.1076, 0.4938, 0.8822], ["N", 0.3321, 0.211, 0.6318], ["N", 0.9744, 0.3245, 0.9554], ["O", 0.767, 0.1224, 0.5969], ["O", 0.0919, 0.5763, 0.5485], ["Al", 0.6211, 0.6882, 0.9328], ["N", 0.7871, 0.8105, 0.4664], ["N", 0.4664, 0.507, 0.6443], ["Al", 0.2507, 0.6782, 0.8132], ["O", 0.0844, 0.238, 0.7796], ["N", 0.3272, 0.0597, 0.494], ["Al", 0.4296, 0.785, 0.7505], ["Al", 0.1837, 0.29, 0.742], ["Al", 0.8295, 0.5171, 0.6599], ["O", 0.7264, 0.8682, 0.8267], ["N", 0.4408, 0.744, 0.6917], ["N", 0.5906, 0.0725, 0.9745], ["O", 0.1644, 0.7919, 0.8322], ["Al", 0.3558, 0.8668, 0.6687], ["N", 0.7348, 0.5468, 0.6155], ["O", 0.9018, 0.1481, 0.7217], ["Al", 0.4147, 0.3197, 0.7409], ["Al", 0.3915, 0.0585, 0.7252], ["Al", 0.797, 0.1465, 0.7682], ["Al", 0.8908, 0.8994, 0.4966], ["O", 0.076, 0.7206, 0.7239], ["Al", 0.8447, 0.4103, 0.948], ["Al", 0.8266, 0.6867, 0.5005], ["N", 0.916, 0.8925, 0.6874], ["N", 0.3539, 0.9374, 0.7598], ["N", 0.5484, 0.0129, 0.6074], ["Al", 0.7155, 0.4359, 0.5761], ["O", 0.8248, 0.7775, 0.6084], ["N", 0.2131, 0.5912, 0.6796], ["O", 0.2604, 0.7246, 0.9149], ["O", 0.1403, 0.5665, 0.7966], ["Al", 0.4858, 0.2379, 0.9182], ["O", 0.3884, 0.1112, 0.8339], ["O", 0.6846, 0.8955, 0.675], ["N", 0.1459, 0.1281, 0.973], ["N", 0.3413, 0.7922, 0.4728], ["N", 0.1383, 0.2482, 0.8879], ["Al", 0.3227, 0.4551, 0.7976], ["Al", 0.9084, 0.8876, 0.9208], ["Al", 0.381, 0.4662, 0.5252], ["N", 0.6469, 0.2295, 0.9083], ["N", 0.5227, 0.3056, 0.7004], ["Al", 0.4134, 0.9275, 0.4915], ["Al", 0.6413, 0.8456, 0.5073], ["O", 0.3463, 0.2995, 0.467], ["N", 0.5964, 0.2802, 0.6095], ["O", 0.6474, 0.625, 0.4463], ["N", 0.6603, 0.141, 0.4442], ["Al", 0.9645, 0.8075, 0.5831], ["N", 0.1148, 0.1645, 0.4643], ["Al", 0.4753, 0.3302, 0.6481], ["N", 0.8577, 0.2907, 0.4658], ["O", 0.9261, 0.431, 0.8159], ["N", 0.4485, 0.0085, 0.6797], ["Al", 0.4161, 0.742, 0.9085]]}, "structure_after_r2scan": {"lattice_angstrom": [[11.361, 0.0, 0.0], [0.0, 11.361, 0.0], [0.0, 0.0, 33.403]], "sites_fractional": [["Ge", 0.0283, 0.0324, 0.4303], ["Ge", 0.2279, 0.2327, 0.4326], ["Ge", 0.9987, 0.5545, 0.4299], ["Ge", 0.2314, 0.7332, 0.4339], ["Ge", 0.5456, 0.021, 0.4224], ["Ge", 0.749, 0.2407, 0.4248], ["Ge", 0.5046, 0.5268, 0.4307], ["Ge", 0.7233, 0.7381, 0.4184], ["Ge", 0.1148, 0.3833, 0.3914], ["Ge", 0.3713, 0.1211, 0.3875], ["Ge", 0.1352, 0.8815, 0.3875], ["Ge", 0.3624, 0.6258, 0.385], ["Ge", 0.6213, 0.3808, 0.387], ["Ge", 0.8778, 0.1236, 0.3822], ["Ge", 0.6203, 0.8757, 0.3759], ["Ge", 0.8712, 0.635, 0.3782], ["Ge", 0.0044, 0.2545, 0.3426], ["Ge", 0.2542, 0.0006, 0.3414], ["Ge", 0.0055, 0.7608, 0.3415], ["Ge", 0.2447, 0.4949, 0.343], ["Ge", 0.4969, 0.2518, 0.3438], ["Ge", 0.7549, 0.9993, 0.3391], ["Ge", 0.4899, 0.7448, 0.34], ["Ge", 0.747, 0.4972, 0.341], ["Ge", 0.125, 0.125, 0.2976], ["Ge", 0.375, 0.375, 0.2976], ["Ge", 0.125, 0.625, 0.2976], ["Ge", 0.375, 0.875, 0.2976], ["Ge", 0.625, 0.125, 0.2976], ["Ge", 0.875, 0.375, 0.2976], ["Ge", 0.625, 0.625, 0.2976], ["Ge", 0.875, 0.875, 0.2976], ["Ge", 0.0, 0.0, 0.2551], ["Ge", 0.25, 0.25, 0.2551], ["Ge", 0.0, 0.5, 0.2551], ["Ge", 0.25, 0.75, 0.2551], ["Ge", 0.5, 0.0, 0.2551], ["Ge", 0.75, 0.25, 0.2551], ["Ge", 0.5, 0.5, 0.2551], ["Ge", 0.75, 0.75, 0.2551], ["Ge", 0.125, 0.375, 0.2126], ["Ge", 0.375, 0.125, 0.2126], ["Ge", 0.125, 0.875, 0.2126], ["Ge", 0.375, 0.625, 0.2126], ["Ge", 0.625, 0.375, 0.2126], ["Ge", 0.875, 0.125, 0.2126], ["Ge", 0.625, 0.875, 0.2126], ["Ge", 0.875, 0.625, 0.2126], ["Ge", 0.0, 0.25, 0.1701], ["Ge", 0.25, 0.0, 0.1701], ["Ge", 0.0, 0.75, 0.1701], ["Ge", 0.25, 0.5, 0.1701], ["Ge", 0.5, 0.25, 0.1701], ["Ge", 0.75, 0.0, 0.1701], ["Ge", 0.5, 0.75, 0.1701], ["Ge", 0.75, 0.5, 0.1701], ["Ge", 0.125, 0.125, 0.1275], ["Ge", 0.375, 0.375, 0.1275], ["Ge", 0.125, 0.625, 0.1275], ["Ge", 0.375, 0.875, 0.1275], ["Ge", 0.625, 0.125, 0.1275], ["Ge", 0.875, 0.375, 0.1275], ["Ge", 0.625, 0.625, 0.1275], ["Ge", 0.875, 0.875, 0.1275], ["Ge", 0.9914, 0.0013, 0.0844], ["Ge", 0.2517, 0.2518, 0.0856], ["Ge", 0.9999, 0.5001, 0.0829], ["Ge", 0.2521, 0.7486, 0.0835], ["Ge", 0.4993, 0.9996, 0.0849], ["Ge", 0.7568, 0.2483, 0.0849], ["Ge", 0.4958, 0.4977, 0.0829], ["Ge", 0.7544, 0.7481, 0.0853], ["Ge", 0.1214, 0.3639, 0.0414], ["Ge", 0.372, 0.1255, 0.0433], ["Ge", 0.1169, 0.873, 0.0446], ["Ge", 0.3673, 0.6178, 0.0365], ["Ge", 0.6305, 0.37, 0.0434], ["Ge", 0.8725, 0.1256, 0.0371], ["Ge", 0.6259, 0.8695, 0.0443], ["Ge", 0.8769, 0.63, 0.0393], ["Ge", 0.026, 0.2282, 0.9929], ["Ge", 0.2204, 0.0193, 0.0046], ["Ge", 0.0254, 0.7367, 0.9941], ["Ge", 0.2135, 0.5029, 0.9942], ["Ge", 0.5182, 0.2269, 0.0008], ["Ge", 0.7263, 0.0027, 0.9972], ["Ge", 0.5207, 0.7337, 0.0005], ["Ge", 0.7307, 0.5175, 0.0011], ["Al", 0.9448, 0.8163, 0.7365], ["N", 0.9506, 0.1403, 0.5425], ["N", 0.8369, 0.4142, 0.8931], ["N", 0.2621, 0.4185, 0.7432], ["O", 0.0795, 0.0571, 0.6475], ["N", 0.5279, 0.4567, 0.5585], ["Al", 0.9283, 0.2877, 0.7024], ["N", 0.5378, 0.6973, 0.6077], ["O", 0.6858, 0.7453, 0.8904], ["N", 0.7173, 0.2903, 0.7627], ["Al", 0.8396, 0.4111, 0.7693], ["N", 0.6912, 0.6334, 0.6898], ["O", 0.941, 0.413, 0.7313], ["Al", 0.7395, 0.2335, 0.6294], ["Al", 0.6147, 0.3962, 0.7934], ["N", 0.543, 0.1664, 0.5295], ["Al", 0.4717, 0.5052, 0.8599], ["Al", 0.4737, 0.8458, 0.5896], ["Al", 0.1978, 0.1171, 0.9197], ["Al", 0.1836, 0.858, 0.9342], ["Al", 0.8051, 0.7659, 0.6609], ["N", 0.4985, 0.8052, 0.9497], ["Al", 0.7107, 0.6516, 0.7516], ["Al", 0.1589, 0.5896, 0.9221], ["N", 0.1085, 0.6479, 0.4554], ["Al", 0.1496, 0.2015, 0.6496], ["Al", 0.042, 0.0781, 0.5887], ["O", 0.2437, 0.3209, 0.8248], ["Al", 0.2395, 0.2092, 0.5792], ["Al", 0.8518, 0.7746, 0.828], ["Al", 0.3939, 0.2631, 0.8341], ["Al", 0.4177, 0.4535, 0.9354], ["N", 0.4579, 0.3476, 0.7913], ["O", 0.9803, 0.3559, 0.5218], ["Al", 0.0177, 0.5316, 0.833], ["N", 0.4003, 0.353, 0.8821], ["Al", 0.5789, 0.7578, 0.6981], ["N", 0.4476, 0.8634, 0.8715], ["Al", 0.0138, 0.0711, 0.7798], ["O", 0.6812, 0.0043, 0.8771], ["N", 0.0512, 0.9448, 0.7447], ["Al", 0.5998, 0.5334, 0.5147], ["N", 0.0879, 0.2448, 0.6004], ["Al", 0.6946, 0.3432, 0.884], ["Al", 0.6886, 0.6749, 0.585], ["Al", 0.383, 0.1839, 0.5036], ["Al", 0.5994, 0.1124, 0.5793], ["N", 0.1363, 0.0503, 0.817], ["N", 0.7946, 0.9849, 0.947], ["N", 0.8256, 0.7673, 0.7691], ["Al", 0.0296, 0.6418, 0.5054], ["Al", 0.6345, 0.0707, 0.4945], ["O", 0.2101, 0.7824, 0.5455], ["O", 0.9109, 0.6274, 0.6618], ["N", 0.3291, 0.8845, 0.6159], ["Al", 0.6775, 0.0797, 0.9239], ["Al", 0.6647, 0.2861, 0.7093], ["Al", 0.1961, 0.8807, 0.5863], ["N", 0.6727, 0.6757, 0.5293], ["N", 0.2666, 0.7049, 0.7588], ["Al", 0.2811, 0.0535, 0.7913], ["N", 0.9246, 0.8934, 0.8636], ["Al", 0.3441, 0.7236, 0.5236], ["N", 0.4691, 0.5048, 0.483], ["N", 0.1796, 0.037, 0.5638], ["O", 0.0884, 0.2615, 0.6938], ["Al", 0.3425, 0.5826, 0.6756], ["Al", 0.0547, 0.9525, 0.6863], ["N", 0.3001, 0.1703, 0.7465], ["O", 0.8896, 0.6311, 0.8425], ["N", 0.9035, 0.5574, 0.4771], ["Al", 0.157, 0.0394, 0.5066], ["Al", 0.3831, 0.0403, 0.6286], ["N", 0.0248, 0.8242, 0.9472], ["N", 0.1917, 0.9687, 0.893], ["Al", 0.4393, 0.969, 0.9548], ["N", 0.5454, 0.9451, 0.4714], ["O", 0.1974, 0.8765, 0.6896], ["N", 0.3483, 0.5655, 0.8295], ["Al", 0.8566, 0.414, 0.4956], ["N", 0.3207, 0.5852, 0.5559], ["Al", 0.0023, 0.354, 0.9015], ["O", 0.0085, 0.9584, 0.48], ["O", 0.7014, 0.1094, 0.6685], ["Al", 0.6918, 0.8744, 0.7704], ["N", 0.0862, 0.7524, 0.6112], ["Al", 0.7858, 0.5087, 0.8404], ["N", 0.2577, 0.4657, 0.9403], ["Al", 0.9686, 0.2178, 0.4935], ["N", 0.7214, 0.5205, 0.7807], ["N", 0.9284, 0.7604, 0.5273], ["Al", 0.7981, 0.0182, 0.7015], ["Al", 0.2287, 0.3816, 0.8866], ["N", 0.3788, 0.0983, 0.9188], ["Al", 0.355, 0.9965, 0.8754], ["O", 0.8227, 0.3243, 0.5914], ["N", 0.7431, 0.9685, 0.5211], ["Al", 0.1682, 0.5835, 0.7362], ["N", 0.3386, 0.2951, 0.5456], ["Al", 0.9612, 0.2889, 0.5689], ["N", 0.2923, 0.9154, 0.9713], ["Al", 0.1261, 0.211, 0.8308], ["N", 0.7872, 0.3382, 0.6731], ["N", 0.6996, 0.0123, 0.7449], ["Al", 0.5854, 0.5818, 0.6471], ["N", 0.1038, 0.6081, 0.9747], ["Al", 0.1694, 0.6491, 0.5732], ["Al", 0.0978, 0.9199, 0.8507], ["N", 0.5787, 0.7646, 0.7537], ["N", 0.6367, 0.6325, 0.9799], ["N", 0.4799, 0.5882, 0.9084], ["Al", 0.5907, 0.9957, 0.6588], ["O", 0.7298, 0.4404, 0.5251], ["O", 0.9402, 0.9524, 0.5867], ["Al", 0.8081, 0.9979, 0.8446], ["Al", 0.6094, 0.8644, 0.8681], ["N", 0.4686, 0.3256, 0.9625], ["Al", 0.1891, 0.8465, 0.7445], ["Al", 0.0657, 0.6707, 0.6644], ["Al", 0.8355, 0.039, 0.5588], ["Al", 0.4447, 0.5641, 0.5907], ["N", 0.6297, 0.4447, 0.8481], ["N", 0.4681, 0.8291, 0.5349], ["N", 0.8721, 0.0916, 0.8076], ["Al", 0.4967, 0.2977, 0.561], ["N", 0.094, 0.4896, 0.881], ["N", 0.3162, 0.1947, 0.6312], ["N", 0.963, 0.3209, 0.9542], ["O", 0.7488, 0.1113, 0.5935], ["O", 0.0745, 0.5653, 0.5466], ["Al", 0.6055, 0.6809, 0.929], ["N", 0.7705, 0.7987, 0.4655], ["N", 0.4426, 0.4911, 0.6433], ["Al", 0.2322, 0.6706, 0.8121], ["O", 0.0682, 0.2296, 0.7783], ["N", 0.31, 0.0465, 0.492], ["Al", 0.4106, 0.7751, 0.7515], ["Al", 0.1683, 0.2817, 0.7411], ["Al", 0.8021, 0.5118, 0.6616], ["O", 0.7111, 0.8681, 0.824], ["N", 0.4205, 0.7242, 0.6915], ["N", 0.5801, 0.0719, 0.9737], ["O", 0.1449, 0.7862, 0.8298], ["Al", 0.339, 0.8499, 0.669], ["N", 0.7115, 0.5319, 0.615], ["O", 0.8849, 0.144, 0.7212], ["Al", 0.3992, 0.3084, 0.7404], ["Al", 0.3779, 0.0466, 0.7243], ["Al", 0.7759, 0.1378, 0.7679], ["Al", 0.8737, 0.8874, 0.4956], ["O", 0.0517, 0.7096, 0.7214], ["Al", 0.8376, 0.413, 0.9487], ["Al", 0.8089, 0.6749, 0.4996], ["N", 0.897, 0.886, 0.6857], ["N", 0.338, 0.9293, 0.7596], ["N", 0.5322, 0.9963, 0.6067], ["Al", 0.6949, 0.414, 0.5783], ["O", 0.8026, 0.7646, 0.6064], ["N", 0.1883, 0.5785, 0.6787], ["O", 0.2458, 0.7213, 0.9136], ["O", 0.1196, 0.5606, 0.7939], ["Al", 0.4717, 0.2331, 0.9171], ["O", 0.3726, 0.1055, 0.8325], ["O", 0.6643, 0.8617, 0.6706], ["N", 0.1368, 0.126, 0.9721], ["N", 0.328, 0.7785, 0.4722], ["N", 0.1255, 0.2437, 0.8868], ["Al", 0.3087, 0.4455, 0.7958], ["Al", 0.9045, 0.8935, 0.921], ["Al", 0.3707, 0.4528, 0.5244], ["N", 0.63, 0.2198, 0.9045], ["N", 0.5078, 0.2944, 0.6996], ["Al", 0.3985, 0.9153, 0.4908], ["Al", 0.624, 0.8322, 0.5062], ["O", 0.3359, 0.2865, 0.4659], ["N", 0.5803, 0.2673, 0.6085], ["O", 0.6299, 0.6242, 0.4402], ["N", 0.6459, 0.1325, 0.4436], ["Al", 0.9443, 0.7942, 0.5826], ["N", 0.101, 0.1537, 0.463], ["Al", 0.4576, 0.3155, 0.6476], ["N", 0.8463, 0.2822, 0.4649], ["O", 0.9101, 0.4242, 0.8167], ["N", 0.4374, 0.9901, 0.6796], ["Al", 0.4008, 0.7404, 0.9063]]}, "definitions": "The barrier for holes is the channel's valence edge less the insulator's, and that for electrons is the insulator's conduction edge less the channel's. By our own rule, the glass's valence edge passes over one filled level for every 20 anions, which in oxides usually puts it 0.2 to 0.7 eV under the highest, and with nitrogen can put it further. Its conduction edge passes over up to as many empty levels that are spread over fewer than ten atoms.", "notes_on_the_results": {"why_null": "Most of this design's stacks have no gap, so charge can cross their interfaces and pin the line-up. The mean barriers are left null, as are those of each stack with no gap."}, "run_times": ["r²SCAN and HSE06 on the channel's crystal in our DFT code (8 atoms): 44 s on 16 vCPUs (Intel Xeon).", "melt, quench and vibrations of the glass with PET-MAD, 6 runs (135 atoms): 2,981 to 3,969 s each on 4 vCPUs (AMD EPYC).", "r²SCAN relaxation of the glass in our DFT code, 6 runs (135 atoms): 101 to 313 s each on 16 vCPUs (AMD EPYC, Intel Xeon).", "levels of the glass in our DFT code, once with HSE06 and twice with dielectric-dependent PBE0, 6 runs (135 atoms): 125 to 267 s each on 16 vCPUs (AMD EPYC).", "melt and quench of the insulator on the channel with PET-MAD, 10 runs (273 atoms): 662 to 1,898 s each on 16 vCPUs (AMD EPYC, Intel Xeon).", "r²SCAN relaxation of the stack in our DFT code, 10 runs (273 atoms): 222 to 711 s each on 16 vCPUs (AMD EPYC, Intel Xeon)."]}